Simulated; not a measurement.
{"formula": "MnZrS3", "space_group": "P2_1/m", "property": "electronic permittivity and Born charges", "method": {"name": "HSE06 perturbation theory, with the ions held, on the structure from r²SCAN, in its magnetic order", "program": "dft", "known_error": "In our tests of HSE06 on 15 magnetic insulators, beside four in which it gave no value or didn't finish, the electronic permittivity was typically 6% from the measured one, and no crystal's mean error was much over 10%, except in two compounds of Eu, whose values were 20 and 51% too high."}, "notes": ["The indices and the reflectance, at normal incidence, hold well below the gap and above the vibrations, and the polarisability is by Clausius and Mossotti's relation. A single permittivity is a mean over directions, and the single index and the reflectance follow from the mean electronic permittivity. The principal indices are listed lowest first, and the birefringence is their spread.", "Tensors have x along a and y in the plane of a and b, and a Born tensor is that of the atom at its site's listed position, with a row for each direction of the field. An element's sites are numbered in the structure's order.", "The structure's stability wasn't tested in HSE06.", "The remaining notes are on the crystal's structure and ground state.", "r²SCAN can choose the wrong magnetic order, or give one to a crystal that really has none."], "caution": "Some of these results are doubtful; see the notes after them.", "values": {"electronic_permittivity": 9.1, "refractive_index": 3.02, "principal_refractive_indices": [2.865, 3.056, 3.124], "birefringence": 0.259, "reflectance_below_the_gap": 0.252, "electronic_polarisability_Å3_per_formula_unit": 16.4, "electronic_permittivity_tensor": [[8.43, 0, -0.54], [0, 9.34, 0], [-0.54, 0, 9.54]], "born_charges_e": [{"site": "Mn", "mean": 2.76, "tensor": [[3.26, 0, 0.03], [0, 2.62, 0], [0.35, 0, 2.39]]}, {"site": "Zr", "mean": 4.15, "tensor": [[3.12, 0, -0.21], [0, 5.18, 0], [-0.29, 0, 4.15]]}, {"site": "S1", "mean": -2.63, "tensor": [[-3.34, 0, 0.61], [0, -2.86, 0], [0.51, 0, -1.68]]}, {"site": "S2", "mean": -2.04, "tensor": [[-1.13, 0, -0.03], [0, -2.1, 0], [-0.1, 0, -2.88]]}, {"site": "S3", "mean": -2.24, "tensor": [[-1.91, 0, -0.4], [0, -2.84, 0], [-0.47, 0, -1.98]]}]}, "structure": {"cell": {"a": 7.196, "b": 3.608, "c": 7.27, "beta": 95.43}, "sites": [["Mn", "2e", 0.1321, 0.25, 0.1737], ["Zr", "2e", 0.6193, 0.25, 0.2649], ["S", "2e", 0.1161, 0.25, 0.8229], ["S", "2e", 0.32, 0.25, 0.4756], ["S", "2e", 0.6209, 0.25, 0.8861]], "relaxed_in": "r²SCAN", "starting_structure": "a calculated one from the Alexandria database"}, "ground_state": {"method": "r²SCAN", "program": "dft", "energy_above_hull_meV_per_atom": 63, "magnetic_order": "antiferromagnetic"}, "notes_on_the_results": {"notes": ["Those differ slightly, which adds to the error of any difference between the runs, and can by itself fail a check.", "The field's first k-mesh was too coarse, so HSE06's response is from a finer one.", "Where the gap without exact exchange is narrow or closed, as it is here, HSE06's electronic permittivity can be far off.", "The remaining notes are on the crystal's structure and ground state.", "Without a U, the gap in r²SCAN of a compound with moments on an open d shell can be several times too narrow."]}, "run_times": {"this_property": ["HSE06 single point (20 atoms, 24 k-points, spin-polarised): 2.0 min on 16 vCPUs (Intel Xeon).", "HSE06 DFPT permittivity and Born charges with their ground state (20 atoms, 24 k-points, spin-polarised): 36 min on 32 vCPUs (Intel Xeon).", "PBEsol+U single point (20 atoms, 30 k-points, spin-polarised): 16 s on 4 vCPUs (AMD EPYC).", "PBEsol+U single point (20 atoms, 108 k-points, spin-polarised): 10 s on 16 vCPUs (Intel Xeon).", "PBEsol+U single point with band energies, 3 runs (20 atoms, 108 k-points, spin-polarised): from 19 s (bands at 32 k-points) to 32 s (bands at 133 k-points) on 16 vCPUs (Intel Xeon), summing to 74 s.", "HSE06 DFPT permittivity and Born charges with their ground state (20 atoms, 108 k-points, further k-points of its own for the field's response, spin-polarised): 27 min on 32 vCPUs (AMD EPYC).", "Together these used 35 vCPU-hours."]}}